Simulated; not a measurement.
{"series": "Core levels after adsorption of TiF4 on the close-packed faces of bare metals", "what_changes": "the metal", "about": "These values are gathered from the members' own records, and the series may have further members that aren't given here. A pair of members is compared in the methods that have both. The methods disagree on it if two put it in opposite orders, each by more than any stated margin, and it's otherwise too close to tell if one is within that margin. Signs are counted likewise. A percentage is null where the mean size is within the margin. Agreement between methods doesn't show that they're right.", "quantities": [{"quantity": "Ti 2p3/2 binding energy from the Fermi level, in eV", "methods_and_checks": ["Plane-wave PAW DFT in VASP 6.6.1, as the difference of total energies with and without a core hole, corrected on a surface for the hole's periodic images. Each functional takes the same structure, which r²SCAN+rVV10 in our DFT code relaxed, mostly from a learned potential's proposal. Each element's binding energies are tied to one measured line, so the functionals' agreement on their size shows little, and it's their changes between members that test them. The runs have a frozen core, and on our test molecules r²SCAN's 2p shifts of Al, Si, P and S were on average 6 to 7% larger than all-electron PySCF's, by up to 0.6 eV, and some metals' were off by as large a share or more. A small shift whose initial- and final-state parts nearly cancel can be off by a larger one. A member with unlike atoms of an element gives the sort that its note names. Unless the quantity names an element, that atom can be of another element from one member to the next, as the one that binds comes first. Outside metals each face has its own zero, its vacuum level, so a change of binding energy between faces includes that of their potentials, and spectra wouldn't show it as it stands. Members can differ in their site and coverage, and their own records have the known errors."], "members": [{"member": "bare Mo(110)", "note": "2p3/2 of Ti in TiF4, bonded to 4 F, and to Mo of the surface; its own record has a doubt; its sort is unchecked against measurements. The runs have no spin, and for such a Ti cases with and without spin compare poorly.", "RPBE": 455.39, "PBEsol": 455.38}, {"member": "bare Ru(0001)", "note": "2p3/2 of Ti in TiF4, bonded to 4 F, and to Ru of the surface; its own record has a doubt; its sort is unchecked against measurements. The runs have no spin, and for such a Ti cases with and without spin compare poorly.", "RPBE": 455.71, "PBEsol": 455.69}, {"member": "bare Rh(111)", "note": "2p3/2 of Ti in TiF4, bonded to 4 F, and to Rh of the surface; its own record has a doubt; its sort is unchecked against measurements. The runs have no spin, and for such a Ti cases with and without spin compare poorly.", "RPBE": 455.9, "PBEsol": 455.86}, {"member": "bare Ir(111)", "note": "2p3/2 of Ti in TiF4, bonded to 4 F, and to Ir of the surface; its own record has a doubt; its sort is unchecked against measurements. The runs have no spin, and for such a Ti cases with and without spin compare poorly.", "RPBE": 455.98, "PBEsol": 455.94}]}, {"quantity": "shift from free TiF4's Ti bonded to 4 F, in eV", "methods_and_checks": ["Plane-wave PAW DFT in VASP 6.6.1, as the difference of total energies with and without a core hole, corrected on a surface for the hole's periodic images. Each functional takes the same structure, which r²SCAN+rVV10 in our DFT code relaxed, mostly from a learned potential's proposal. Each element's binding energies are tied to one measured line, so the functionals' agreement on their size shows little, and it's their changes between members that test them. The runs have a frozen core, and on our test molecules r²SCAN's 2p shifts of Al, Si, P and S were on average 6 to 7% larger than all-electron PySCF's, by up to 0.6 eV, and some metals' were off by as large a share or more. A small shift whose initial- and final-state parts nearly cancel can be off by a larger one. A member with unlike atoms of an element gives the sort that its note names. Unless the quantity names an element, that atom can be of another element from one member to the next, as the one that binds comes first. Outside metals each face has its own zero, its vacuum level, so a change of binding energy between faces includes that of their potentials, and spectra wouldn't show it as it stands. Members can differ in their site and coverage, and their own records have the known errors."], "members": [{"member": "bare Mo(110)", "note": "2p3/2 of Ti in TiF4, bonded to 4 F, and to Mo of the surface; counted from free TiF4's Ti bonded to 4 F; its own record has a doubt; its sort is unchecked against measurements. The runs have no spin, and for such a Ti cases with and without spin compare poorly.", "RPBE": -7.08, "PBEsol": -6.82}, {"member": "bare Ru(0001)", "note": "2p3/2 of Ti in TiF4, bonded to 4 F, and to Ru of the surface; counted from free TiF4's Ti bonded to 4 F; its own record has a doubt; its sort is unchecked against measurements. The runs have no spin, and for such a Ti cases with and without spin compare poorly.", "RPBE": -6.34, "PBEsol": -6.08}, {"member": "bare Rh(111)", "note": "2p3/2 of Ti in TiF4, bonded to 4 F, and to Rh of the surface; counted from free TiF4's Ti bonded to 4 F; its own record has a doubt; its sort is unchecked against measurements. The runs have no spin, and for such a Ti cases with and without spin compare poorly.", "RPBE": -6.05, "PBEsol": -5.8}, {"member": "bare Ir(111)", "note": "2p3/2 of Ti in TiF4, bonded to 4 F, and to Ir of the surface; counted from free TiF4's Ti bonded to 4 F; its own record has a doubt; its sort is unchecked against measurements. The runs have no spin, and for such a Ti cases with and without spin compare poorly.", "RPBE": -5.59, "PBEsol": -5.35}]}, {"quantity": "F 1s binding energy from the Fermi level, in eV", "methods_and_checks": ["Plane-wave PAW DFT in VASP 6.6.1, as the difference of total energies with and without a core hole, corrected on a surface for the hole's periodic images. Each functional takes the same structure, which r²SCAN+rVV10 in our DFT code relaxed, mostly from a learned potential's proposal. Each element's binding energies are tied to one measured line, so the functionals' agreement on their size shows little, and it's their changes between members that test them. The runs have a frozen core, and on our test molecules r²SCAN's 2p shifts of Al, Si, P and S were on average 6 to 7% larger than all-electron PySCF's, by up to 0.6 eV, and some metals' were off by as large a share or more. A small shift whose initial- and final-state parts nearly cancel can be off by a larger one. A member with unlike atoms of an element gives the sort that its note names. Unless the quantity names an element, that atom can be of another element from one member to the next, as the one that binds comes first. Outside metals each face has its own zero, its vacuum level, so a change of binding energy between faces includes that of their potentials, and spectra wouldn't show it as it stands. Members can differ in their site and coverage, and their own records have the known errors."], "members": [{"member": "bare Mo(110)", "note": "1s of F in TiF4, bonded to Ti, and to Mo of the surface; its sort is unchecked against measurements", "r²SCAN": 684.45, "RPBE": 684.37, "PBEsol": 684.49}, {"member": "bare Ru(0001)", "note": "1s of F in TiF4, bonded to Ti, and to Ru of the surface; the mean of 2 at 683.74 and 1 at 684.11 in r²SCAN; its sort is unchecked against measurements", "r²SCAN": 683.86, "RPBE": 683.8, "PBEsol": 683.89}, {"member": "bare Rh(111)", "note": "1s of F in TiF4, bonded to Ti, and to Rh of the surface; its sort is unchecked against measurements", "r²SCAN": 683.48, "RPBE": 683.41, "PBEsol": 683.48}, {"member": "bare Ir(111)", "note": "1s of F in TiF4, bonded to Ti, and to Ir of the surface; its sort is unchecked against measurements", "r²SCAN": 683.39, "RPBE": 683.37, "PBEsol": 683.47}], "agreement": {"margin": 0.1, "all methods": {"on_each_member's_sign": {"agree": 4, "disagree": 0}, "on_each_pair's_order": {"agree": 5, "disagree": 0, "too_close_to_tell": 1}}, "RPBE against r²SCAN": {"on_each_member's_sign": {"agree": 4, "disagree": 0}, "on_each_pair's_order": {"agree": 5, "disagree": 0, "too_close_to_tell": 1}, "mean_difference": -0.0575, "mean_absolute_difference_as_percent_of_the_mean_size": 0.0, "mean_absolute_difference_in_changes_between_members_as_percent_of_their_mean_size": 5.3}, "PBEsol against r²SCAN": {"on_each_member's_sign": {"agree": 4, "disagree": 0}, "on_each_pair's_order": {"agree": 5, "disagree": 0, "too_close_to_tell": 1}, "mean_difference": 0.0375, "mean_absolute_difference_as_percent_of_the_mean_size": 0.0, "mean_absolute_difference_in_changes_between_members_as_percent_of_their_mean_size": 7.0}}}, {"quantity": "shift from free TiF4's F bonded to Ti, in eV", "methods_and_checks": ["Plane-wave PAW DFT in VASP 6.6.1, as the difference of total energies with and without a core hole, corrected on a surface for the hole's periodic images. Each functional takes the same structure, which r²SCAN+rVV10 in our DFT code relaxed, mostly from a learned potential's proposal. Each element's binding energies are tied to one measured line, so the functionals' agreement on their size shows little, and it's their changes between members that test them. The runs have a frozen core, and on our test molecules r²SCAN's 2p shifts of Al, Si, P and S were on average 6 to 7% larger than all-electron PySCF's, by up to 0.6 eV, and some metals' were off by as large a share or more. A small shift whose initial- and final-state parts nearly cancel can be off by a larger one. A member with unlike atoms of an element gives the sort that its note names. Unless the quantity names an element, that atom can be of another element from one member to the next, as the one that binds comes first. Outside metals each face has its own zero, its vacuum level, so a change of binding energy between faces includes that of their potentials, and spectra wouldn't show it as it stands. Members can differ in their site and coverage, and their own records have the known errors."], "members": [{"member": "bare Mo(110)", "note": "1s of F in TiF4, bonded to Ti, and to Mo of the surface; counted from free TiF4's F bonded to Ti; its sort is unchecked against measurements", "r²SCAN": -3.74, "RPBE": -3.8, "PBEsol": -3.59}, {"member": "bare Ru(0001)", "note": "1s of F in TiF4, bonded to Ti, and to Ru of the surface; the mean of 2 at -4.04 and 1 at -3.67 in r²SCAN; counted from free TiF4's F bonded to Ti; its sort is unchecked against measurements", "r²SCAN": -3.91, "RPBE": -3.95, "PBEsol": -3.75}, {"member": "bare Rh(111)", "note": "1s of F in TiF4, bonded to Ti, and to Rh of the surface; counted from free TiF4's F bonded to Ti; its sort is unchecked against measurements", "r²SCAN": -4.21, "RPBE": -4.24, "PBEsol": -4.04}, {"member": "bare Ir(111)", "note": "1s of F in TiF4, bonded to Ti, and to Ir of the surface; counted from free TiF4's F bonded to Ti; its sort is unchecked against measurements", "r²SCAN": -3.87, "RPBE": -3.9, "PBEsol": -3.7}], "agreement": {"margin": 0.1, "all methods": {"on_each_member's_sign": {"agree": 4, "disagree": 0}, "on_each_pair's_order": {"agree": 4, "disagree": 0, "too_close_to_tell": 2}}, "RPBE against r²SCAN": {"on_each_member's_sign": {"agree": 4, "disagree": 0}, "on_each_pair's_order": {"agree": 4, "disagree": 0, "too_close_to_tell": 2}, "mean_difference": -0.04, "mean_absolute_difference_as_percent_of_the_mean_size": 1.0, "mean_absolute_difference_in_changes_between_members_as_percent_of_their_mean_size": 6.9}, "PBEsol against r²SCAN": {"on_each_member's_sign": {"agree": 4, "disagree": 0}, "on_each_pair's_order": {"agree": 5, "disagree": 0, "too_close_to_tell": 1}, "mean_difference": 0.163, "mean_absolute_difference_as_percent_of_the_mean_size": 4.1, "mean_absolute_difference_in_changes_between_members_as_percent_of_their_mean_size": 4.8}}}, {"quantity": "shift from the substrate's own line, of a surface atom that the species has changed, in eV", "methods_and_checks": ["Plane-wave PAW DFT in VASP 6.6.1, as the difference of total energies with and without a core hole, corrected on a surface for the hole's periodic images. Each functional takes the same structure, which r²SCAN+rVV10 in our DFT code relaxed, mostly from a learned potential's proposal. Each element's binding energies are tied to one measured line, so the functionals' agreement on their size shows little, and it's their changes between members that test them. The runs have a frozen core, and on our test molecules r²SCAN's 2p shifts of Al, Si, P and S were on average 6 to 7% larger than all-electron PySCF's, by up to 0.6 eV, and some metals' were off by as large a share or more. A small shift whose initial- and final-state parts nearly cancel can be off by a larger one. A member with unlike atoms of an element gives the sort that its note names. Unless the quantity names an element, that atom can be of another element from one member to the next, as the one that binds comes first. Outside metals each face has its own zero, its vacuum level, so a change of binding energy between faces includes that of their potentials, and spectra wouldn't show it as it stands. Members can differ in their site and coverage, and their own records have the known errors."], "members": [{"member": "bare Mo(110)", "note": "3d5/2 of surface Mo bonded to 10 Mo, and to F of the species; its sort is unchecked against measurements", "r²SCAN": 0.14, "RPBE": 0.1, "PBEsol": 0.11}, {"member": "bare Ru(0001)", "note": "3d5/2 of surface Ru bonded to 9 Ru, and to F of the species; its sort is unchecked against measurements", "r²SCAN": -0.16, "RPBE": -0.16, "PBEsol": -0.13}, {"member": "bare Rh(111)", "note": "3d5/2 of surface Rh bonded to 9 Rh, and to F of the species; its sort is unchecked against measurements", "r²SCAN": -0.25, "RPBE": -0.28, "PBEsol": -0.26}, {"member": "bare Ir(111)", "note": "4f7/2 of surface Ir bonded to 9 Ir, and to F of the species; its sort is unchecked against measurements", "r²SCAN": -0.12, "RPBE": -0.13, "PBEsol": -0.12}], "agreement": {"margin": 0.1, "all methods": {"on_each_member's_sign": {"agree": 3, "disagree": 0, "too_close_to_tell": 1}, "on_each_pair's_order": {"agree": 4, "disagree": 0, "too_close_to_tell": 2}}, "RPBE against r²SCAN": {"on_each_member's_sign": {"agree": 3, "disagree": 0, "too_close_to_tell": 1}, "on_each_pair's_order": {"agree": 4, "disagree": 0, "too_close_to_tell": 2}, "mean_difference": -0.02, "mean_absolute_difference_as_percent_of_the_mean_size": 11.9, "mean_absolute_difference_in_changes_between_members_as_percent_of_their_mean_size": 11.6}, "PBEsol against r²SCAN": {"on_each_member's_sign": {"agree": 4, "disagree": 0}, "on_each_pair's_order": {"agree": 4, "disagree": 0, "too_close_to_tell": 2}, "mean_difference": -0.0025, "mean_absolute_difference_as_percent_of_the_mean_size": 10.4, "mean_absolute_difference_in_changes_between_members_as_percent_of_their_mean_size": 15.7}}}]}